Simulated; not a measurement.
{"what": "Decomposition of TaI3 in the gas", "formula": "TaI3", "about": "The first step by which one uncharged molecule falls into two, in the gas, which competes with atomic layer deposition. Routes of several steps, chains of radicals, reactions between molecules and those on surfaces weren't searched, and any of them can be far faster. The molecule is a precursor, a co-reactant or a possible by-product of a cycle that deposits a conductor, and may never have been made. Formulas show which atoms are joined, and no multiple bonds.", "method": {"program": "The DFT code, in Gaussian basis sets, with all electrons and scalar relativity (X2C), but for the values that are marked as in plane waves.", "search": "The learned potential OrbMol-v2 searched each species' shapes, conformers and spins. It also ranked the breaking of every bond outside a ring, and the usual eliminations, in which an atom or group moves through a ring of up to six to another that then leaves. It sought the saddles of up to six with low products. DFT followed the loss of each ligand from a metal, and what the potential found likeliest of the rest. Retro-ene steps, those that break two bonds of a ring, and most within one alkyl group weren't searched.", "structures": "The lowest few forms of each low spin, and the saddles, were relaxed in PBE0-D3(BJ), which also gave the harmonic vibrations. That used x2c-TZVPPall on C and H, and the energies' basis on other atoms.", "energies": "Single points on those structures, each with a search for lower electronic states, in x2c-TZVPPall (quadruple zeta from K on) with added diffuse functions, and with no counterpoise correction. Open shells are unrestricted, and so is a singlet where that lowers it. Each species has the spin that is lowest in ωB97M-V, which is the main method, and a saddle has the molecule's. ωB97M(2) is a double hybrid, which can fail badly for a partly filled d shell.", "CCSD(T)": "On restricted Hartree–Fock orbitals, in x2c-TZVPPall, plus MP2's change on going to x2c-QZVPPall with added diffuse functions. Hf to Hg instead have cc-pwCVTZ-PP and cc-pwCVQZ-PP, with core potentials. The valence is correlated, with any shells just under it. It isn't extrapolated to a complete basis.", "plane_waves": "Four functionals that are used on metals' surfaces are shown for comparison, and enter no rate. They are PAW single points on the same structures and spins, with 10 Å or more between periodic images, and cutoffs centred on 510 or 570 eV. RPBE has no dispersion, and optB88-vdW is close kin to rev-vdW-DF2, so their agreement shows little.", "thermal_terms": "An ideal gas of rigid rotors with unscaled harmonic vibrations, in one conformer. The entropy of modes under about 100 cm⁻¹ is damped by Grimme's formula. All the methods share these terms, and the spin–orbit shift.", "charges_and_bond_orders": "Intrinsic charges come from the DFT code's own form of intrinsic atomic orbitals, and bond orders are Wiberg–Mayer indices in similar orbitals.", "rates": "A channel with a saddle has transition-state theory's rate, with no tunnelling. One without is a rough ceiling, as no path was calculated: the equilibrium constant, times the rate at which its products would rejoin at every collision of hard spheres 5 Å across. That ceiling and kT/h cap every channel. A barrier to rejoining, a change of spin or the need to line up can make the real rate lower by powers of ten. Each is then slowed to 100 Pa of N2 by Lindemann and Hinshelwood's formula, with strong collisions and harmonic states. They're forward rates alone, and an error of 10 kJ/mol changes one 8-fold at 300 °C. The shared entropies' error can be tenfold too, and isn't in the spread."}, "check_against_measurements": "On 30 measured transition metals' bond enthalpies (nearly all to F, Cl or methyl, and none of them to Zr or Hf), ωB97M-V is off by a mean of 18 kJ/mol (4.8%), and passes the marks that were set beforehand. Those had too few cases like this molecule's fastest channel to check it. Against 5 measured rates of silanes' and aluminium alkyls' eliminations at high pressure, the rates were off by a mean factor of 18.1 in ωB97M-V, 19.8 in PBE0-D3(BJ) and 86.0 in r²SCAN-D4. As free-energy barriers, in ωB97M-V, 8 differences between them of over 0.2 eV (0.68 on average) were 29% off, and 100% had the right sign. So ωB97M-V missed our pass mark (tenfold, with differences under 50% off and 85% right in sign). No transition metal's rate was checked, nor the slowing at low pressure.", "searched": {"starts_of_the_molecule": 42, "channels_ranked_by_the_learned_potential": 2, "saddles_sought": 0, "saddles_that_it_found": 0}, "doubts": ["Some of these results are doubtful; see the notes after them."], "channels": [{"reaction": "TaI3 → TaI2 + I", "how": "a ligand leaves the metal", "products_less_the_molecule": {"enthalpy_at_298_K_kJ_per_mol": {"ωB97M-V": 308.4, "PBE0-D3(BJ)": 317.9, "r²SCAN-D4": 321.3, "ωB97M(2)": 321.2, "CCSD(T)": 317.7}, "agreement": "They agree on its sign, and span 13 kJ/mol, or 4% of ωB97M-V's.", "the_same_in_plane_waves": {"rev-vdW-DF2": 327.6, "r²SCAN+rVV10": 324.6, "optB88-vdW": 325.4, "RPBE": 297.5}, "spin–orbit_shift_within_those_kJ_per_mol (self-consistent two-component PBE0's)": -28.0, "PBE0-D3(BJ)_entropy_at_298_K_and_1_bar_J_per_mol_K": 109}, "ceiling_on_the_forward_rate_at_300_°C": {"log10_per_s_in_100_Pa_of_N2": {"ωB97M-V": -14.5, "PBE0-D3(BJ)": -15.3, "r²SCAN-D4": -15.6, "ωB97M(2)": -15.6, "CCSD(T)": -15.3}, "in_ωB97M-V": {"at_high_pressure": {"log10_per_s": -12.7, "Arrhenius_energy_kJ_per_mol": 308, "log10_of_the_prefactor_per_s": 15.4}, "log10_of_the_share_of_10_Pa_of_this_reactant_that_this_step_alone_would_split_at_equilibrium": -9.1}}}], "these_channels_together": {"conditions": "10 Pa of the vapour in 100 Pa of N2. In ωB97M-V at 300 °C the fastest is TaI3 → TaI2 + I, which has only a ceiling. It's for single molecules, with no oligomer counted.", "fastest_of_them_at_300_°C": "the same in every method", "log10_of_the_ceiling_on_the_forward_rate_per_s": {"100 °C": {"ωB97M-V": -28.7, "PBE0-D3(BJ)": -30.0, "r²SCAN-D4": -30.4, "ωB97M(2)": -30.4, "CCSD(T)": -29.9}, "200 °C": {"ωB97M-V": -20.0, "PBE0-D3(BJ)": -21.0, "r²SCAN-D4": -21.4, "ωB97M(2)": -21.4, "CCSD(T)": -21.0}, "300 °C": {"ωB97M-V": -14.5, "PBE0-D3(BJ)": -15.3, "r²SCAN-D4": -15.6, "ωB97M(2)": -15.6, "CCSD(T)": -15.3}, "400 °C": {"ωB97M-V": -10.7, "PBE0-D3(BJ)": -11.3, "r²SCAN-D4": -11.6, "ωB97M(2)": -11.6, "CCSD(T)": -11.3}}, "spread_across_methods_in_powers_of_ten": {"100 °C": 1.7, "200 °C": 1.3, "300 °C": 1.1, "400 °C": 0.9}, "°C_at_which_the_ceiling_on_the_forward_rate_reaches_0.01_per_s": {"ωB97M-V": "over 800", "PBE0-D3(BJ)": "over 800", "r²SCAN-D4": "over 800", "ωB97M(2)": "over 800", "CCSD(T)": "over 800"}, "°C_at_which_TaI3 → TaI2 + I_alone_would_split_1%_of_10_Pa_of_its_reactant_at_equilibrium": {"ωB97M-V": "over 800", "PBE0-D3(BJ)": "over 800", "r²SCAN-D4": "over 800", "ωB97M(2)": "over 800", "CCSD(T)": "over 800"}}, "species": [{"species": "TaI3", "spin_in_ωB97M-V": "triplet", "spins_relaxed_in_DFT": ["singlet", "triplet"], "other_low_spins'_electronic_energies_over_it_kJ_per_mol": {"broken-symmetry singlet": {"ωB97M-V": 11.9, "PBE0-D3(BJ)": 19.5, "r²SCAN-D4": 11.2, "ωB97M(2)": 13.9}}, "in_PBE0-D3(BJ)": {"ligands": [{"ligand": "I", "count": 1, "distances_Å": {"Ta–I": [2.602]}, "summed_bond_order": 1.16, "intrinsic_charge_e": -0.2}, {"ligand": "I", "count": 2, "distances_Å": {"Ta–I": [2.623]}, "summed_bond_order": 1.11, "intrinsic_charge_e": -0.24}], "centre's_charge_e": {"intrinsic": 0.68, "Bader": 1.42}, "dipole_moment_D": 1.05, "highest_filled_level_eV": -5.64, "orbital_gap_eV": 2.37, "zero_point_energy_kJ_per_mol": 4.2, "entropy_at_298_K_J_per_mol_K": 410, "atoms_Å": "Ta 0.000 0.000 0.000; I 0.548 1.152 2.268; I -2.345 0.089 -1.170; I 1.713 -1.397 -1.410"}}, {"species": "TaI2", "spin_in_ωB97M-V": "quartet", "spins_relaxed_in_DFT": ["doublet", "quartet"], "other_low_spins'_electronic_energies_over_it_kJ_per_mol": {"broken-symmetry doublet": {"ωB97M-V": 7.8, "PBE0-D3(BJ)": 29.6, "r²SCAN-D4": 20.5, "ωB97M(2)": 23.4}}, "in_PBE0-D3(BJ)": {"ligands": [{"ligand": "I", "count": 2, "distances_Å": {"Ta–I": [2.628]}, "summed_bond_order": 1.07, "intrinsic_charge_e": -0.28}], "centre's_charge_e": {"intrinsic": 0.56, "Bader": 1.06}, "atoms_Å": "Ta 0.000 0.000 0.000; I 0.592 2.284 1.158; I -0.591 -2.284 -1.158"}}, {"species": "I", "spin_in_ωB97M-V": "doublet"}], "relaxed_again_in_plane_waves": {"method": "From the same search, relaxed in rev-vdW-DF2 with the spin held, and with vibrations by finite differences. Its entropy is harmonic, at 1 bar, with softer modes raised to 50 cm⁻¹.", "species": [{"species": "TaI3", "in_rev-vdW-DF2": {"spin": "triplet", "entropy_at_298_K_J_per_mol_K": 420, "wavenumbers_cm⁻¹_(imaginary_as_negative)": "19 36 46 163 194 229"}, "other_low_spins'_electronic_energies_over_it_kJ_per_mol": {"singlet": {"rev-vdW-DF2": 12.4, "r²SCAN+rVV10": 12.3, "optB88-vdW": 11.9, "RPBE": 20.3}}, "the_singlet_was_relaxed_as_a_closed_shell_and_its_energy_has_opposed_spins_in": ["rev-vdW-DF2", "r²SCAN+rVV10", "optB88-vdW", "RPBE"]}]}, "notes_on_the_results": {"doubts": ["In ωB97M-V the broken-symmetry doublet of TaI2 is only 8 kJ/mol higher, which is too little to be sure of its spin."]}, "run_times": ["search over shapes, conformers and spins, with the learned potential OrbMol-v2, 2 runs (3 to 4 atoms): 14 to 26 s each on 4 vCPUs (AMD EPYC).", "rev-vdW-DF2 relaxations and vibrations in plane waves, in the DFT code (4 atoms): 3,260 s on 8 vCPUs (AMD EPYC).", "single points in four functionals in plane waves, in the DFT code, 6 runs (1 to 4 atoms): 187 to 1,395 s each on 8 vCPUs (AMD EPYC, Intel Xeon).", "PBE0-D3(BJ) relaxations and vibrations, in the DFT code (4 atoms): 4,755 s on 8 vCPUs (AMD EPYC).", "single points in four functionals, with PBE0's charges and bond orders, in the DFT code, 2 runs (4 atoms): 242 to 332 s each on 8 vCPUs (AMD EPYC).", "survey of the ways to fall apart, with the learned potential OrbMol-v2 (4 atoms): 70 s on 4 vCPUs (AMD EPYC).", "PBE0 single points without and with spin–orbit coupling, in the DFT code, 3 runs (1 to 4 atoms): 5 to 123 s each on 4 vCPUs (AMD EPYC).", "CCSD(T) in a triple-zeta basis, and MP2 in a quadruple-zeta one, in the DFT code, 2 runs (3 to 4 atoms): 113 to 628 s each on 16 vCPUs (AMD EPYC).", "PBE0-D3(BJ) relaxations and vibrations, in the DFT code, 2 runs (1 to 3 atoms): 8 to 5,209 s each on 4 vCPUs (AMD EPYC).", "single points in four functionals, with PBE0's charges and bond orders, in the DFT code, 3 runs (1 to 3 atoms): 8 to 703 s each on 4 vCPUs (AMD EPYC).", "CCSD(T) in a triple-zeta basis, and MP2 in a quadruple-zeta one, in the DFT code (1 atoms): 5 s on 4 vCPUs (AMD EPYC)."]}